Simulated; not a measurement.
{"formula": "SrMg6Zn6", "space_group": "Immm", "property": "electric field gradients and quadrupole couplings", "method": {"name": "r²SCAN", "program": "dft", "known_error": "In our tests on 74 crystals, 83 quadrupole couplings of various elements lay typically 10% from the measured ones, and within 25% four times in five, though small ones can be far off."}, "notes": ["The gradients are for atoms at rest. Vzz is the tensor's principal value of largest size. A coupling is the size of eQVzz/h, for the isotope's tabulated quadrupole moment Q (Stone, IAEA, INDC(NDS)-0833, 2021). A site's number counts its element's sites in the structure's order."], "caution": "Some of these results are doubtful; see the notes after them.", "values": {"sites": {"Sr": {"Vzz_1e21_V_per_m2": -0.7, "asymmetry": 0.9, "isotope": "87Sr", "quadrupole_coupling_size_MHz": 5.15, "highest_NQR_line_MHz": 0.799}, "Mg1": {"Vzz_1e21_V_per_m2": -0.09, "asymmetry": 0.26, "isotope": "25Mg", "quadrupole_coupling_size_MHz": 0.446, "highest_NQR_line_MHz": 0.132}, "Mg2": {"Vzz_1e21_V_per_m2": 0.67, "asymmetry": 0.59, "isotope": "25Mg", "quadrupole_coupling_size_MHz": 3.23, "highest_NQR_line_MHz": 0.916}, "Mg3": {"Vzz_1e21_V_per_m2": 0.27, "asymmetry": 0.63, "isotope": "25Mg", "quadrupole_coupling_size_MHz": 1.32, "highest_NQR_line_MHz": 0.37}, "Zn1": {"Vzz_1e21_V_per_m2": 1.1, "asymmetry": 0.7, "Vzz_axis": "along c", "isotope": "67Zn", "quadrupole_coupling_size_MHz": 3.26, "highest_NQR_line_MHz": 0.906}, "Zn2": {"Vzz_1e21_V_per_m2": 0.99, "asymmetry": 0.92, "Vzz_axis": "at 80° to its shortest bond (to Zn)", "isotope": "67Zn", "quadrupole_coupling_size_MHz": 2.93, "highest_NQR_line_MHz": 0.784}}}, "structure": {"cell": {"a": 5.388, "b": 9.553, "c": 9.65}, "sites": [["Sr", "2a", 0, 0, 0], ["Mg", "4g", 0, 0.351, 0], ["Mg", "4h", 0, 0.2982, 0.5], ["Mg", "4i", 0, 0, 0.3477], ["Zn", "4j", 0.5, 0, 0.2251], ["Zn", "8k", 0.25, 0.25, 0.25]], "relaxed_in": "r²SCAN", "starting_structure": "a calculated one from the Alexandria database"}, "ground_state": {"method": "r²SCAN", "program": "dft", "energy_above_hull_meV_per_atom": 11, "magnetic_order": "none"}, "notes_on_the_results": {"notes": ["At Zn1, a coarser mesh of k-points changes the gradient by 9%.", "At Zn2, a coarser mesh of k-points changes the gradient by 22%.", "At Sr, Mg1, Mg2 and Mg3, a coarser mesh of k-points may change the gradient by up to a quarter, or by 0.04 × 10²¹ V/m² where it is small.", "Where the asymmetry is near 1, Vzz's sign and axis say little."]}, "run_times": {"this_property": ["r²SCAN single point with electric field gradients, 2 runs (13 atoms): 10 s (360 k-points) and 17 s (768 k-points) on 16 vCPUs (AMD EPYC)."]}}